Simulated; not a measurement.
{"formula": "Ca2AgSi3", "space_group": "Fmmm", "property": "surface energy and work function", "of": {"face": "(0 1 0)", "termination": "half a plane of Ca, with AgSi3 at 2.15 Å beneath it as cut"}, "method": {"name": "r²SCAN on a slab", "program": "dft", "known_error": "In our r²SCAN tests, work functions were 0.2 eV too low on average and up to 0.7 (37 faces of 16 crystals), and five elements' mean surface energies within 21% of measurement; compounds' are untested."}, "notes": ["Those differ slightly, which adds to the error of any difference between the runs, and can by itself fail a check.", "The surface stress is rough: in our test on one face of a metal, it went from 0.8 to 1.9 N/m with the mesh and the thickness.", "The cut leaves half of one plane on each side, and a face that ends in a whole plane can have very different values.", "The cut breaks 26.9 Ca–Si (3.25 to 3.26 Å) and 13.4 Ca–Ag (3.23 to 3.24 Å) bonds per nm², for the two new faces together.", "The slab is bare and stoichiometric. A learned potential (PET-OMat) chose its cut and starting positions, from which r²SCAN relaxed it. A reconstruction may have been missed, and no other thickness was tried."], "structure": {"cell": {"a": 8.295, "b": 8.657, "c": 14.351}, "sites": [["Ca", "8f", 0.25, 0.25, 0.25], ["Ca", "8h", 0, 0.2473, 0], ["Ag", "8i", 0, 0, 0.3334], ["Si", "8i", 0, 0, 0.162], ["Si", "16n", 0.2441, 0, 0.081]], "relaxed_in": "r²SCAN", "starting_structure": "a measured one from the Crystallography Open Database", "slab": {"atoms": 36, "thickness_A": 13.0, "surface_cell": {"a": 8.29, "b": 8.29, "gamma": 119.9}}}, "values": {"surface_energy_J_per_m2": 1.13, "work_function_eV": 2.01, "tensile_surface_stress_averaged_over_directions_N_per_m": -0.7, "outer_atoms_move_out_from_slab_middle_A": {"Ca": -0.38}}, "ground_state": {"method": "r²SCAN", "program": "dft", "energy_above_hull_meV_per_atom": 0, "magnetic_order": "none"}, "notes_on_the_results": {"notes": ["Another cut of this face gives 1.21 J/m², as the mean of its two sides."]}, "run_times": {"this_property": ["The learned potential PET-OMat, first guess at the structure, which DFT may not use (12 atoms): 8 s on 4 vCPUs (Intel Xeon).", "The learned potential PET-OMat, screening and relaxations of candidate slabs, 3 runs (at most 112 atoms): from 35 s (1 face) to 3.2 min (13 faces) on 16 vCPUs (AMD EPYC), summing to 4.6 min.", "r²SCAN relaxation in a fixed cell, 6 runs (cell with vacuum): from 26 s (24 atoms, 49 k-points, 5 steps) to 67 s (48 atoms, 25 k-points, 6 steps) on 16 vCPUs (AMD EPYC), summing to 4.1 min.", "r²SCAN single point, 9 runs: from 19 s (12 atoms, 735 k-points) to 68 s (48 atoms, 49 k-points, cell with vacuum) on 16 vCPUs (AMD EPYC), summing to 5.6 min.", "r²SCAN single point (36 atoms, 49 k-points, cell with vacuum): 86 s on 16 vCPUs (AMD EPYC).", "Together these used 4.2 vCPU-hours.", "These runs were for 6 cuts of its faces together."]}}